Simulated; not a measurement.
{"formula": "ZrIrSn", "space_group": "P-62c", "property": "relaxed structure and ground state", "method": {"name": "PBEsol", "program": "VASP 6.6.1", "in_general": "The crystal is relaxed with density functional theory in VASP, a plane-wave PAW code, using PBEsol, a GGA functional, with spin. DFT starts from a learned potential's guess (PET-MAD or PET-OMat) where that lies near the starting structure, and from the starting structure too where the guess goes far. A few collinear magnetic orders are tried wherever a moment survives, and the relaxation keeps the starting symmetry unless such an order lowers it. All this is at 0 K, for perfectly ordered crystals, without zero-point energy, spin–orbit coupling, a Hubbard U or long-range dispersion forces. VASP gives the energies, forces and stresses, and our own optimiser moves the atoms and the cell, with the stress corrected for the finite cutoff."}, "values": {"volume_Å3_per_atom": 18.79, "density_g_per_cm3": 11.85, "formation_energy_eV_per_atom": -0.781, "band_gap_eV": 0.0, "magnetic_order": "none"}, "structure": {"cell": {"a": 7.315, "c": 7.299}, "sites": [["Zr", "6h", 0.0203, 0.4055, 0.25], ["Ir", "2b", 0, 0, 0.25], ["Ir", "4f", "1/3", "2/3", 0.5389], ["Sn", "6g", 0.7291, 0, 0]], "relaxed_in": "PBEsol", "starting_structure": "a calculated one from the Materials Project", "before_relaxation": {"space_group": "P-62c", "cell": {"a": 7.352, "c": 7.406}, "sites": [["Zr", "6h", 0.0189, 0.4045, 0.25], ["Ir", "2b", 0, 0, 0.25], ["Ir", "4f", "1/3", "2/3", 0.5385], ["Sn", "6g", 0.7296, 0, 0]]}}, "notes_on_the_results": {"notes": ["Relaxed ZrIrSn: space group P-62c, 18 atoms in the primitive cell, 18.79 Å³ per atom, 11.85 g/cm³", "Neighbours: Zr has 5 Ir (2 at 2.82, 1 at 2.89 and 2 at 2.99 Å), 6 Sn (2 at 3.05, 2 at 3.08 and 2 at 3.22 Å) and 4 Zr (2 at 3.66 and 2 at 3.68 Å). Ir1 has 6 Sn at 2.69 Å and 3 Zr at 2.89 Å. Ir2 has 3 Sn at 2.71 Å, 6 Zr (3 at 2.82 and 3 at 2.99 Å) and 1 Ir at 3.08 Å. Sn has 4 Ir (2 at 2.69 and 2 at 2.71 Å) and 6 Zr (2 at 3.05, 2 at 3.08 and 2 at 3.22 Å). The shortest Sn–Sn distance is 3.43 Å.", "Formation energy: −0.781 eV per atom, from hcp Zr (space group P6_3/mmc), fcc Ir (space group Fm-3m) and white Sn (space group I4_1/amd; PBEsol puts this form 30 meV per atom lower than grey Sn).", "Magnetism: no moments. No lower state came from starting with parallel spins.", "Band gap (PBEsol): none, so it is a metal. The density of states at the Fermi level, averaged over about 0.1 eV, is 0.44 per eV per atom."]}, "run_times": {"this_calculation": ["The learned potential PET-MAD, first guess at the structure, which DFT may not use (18 atoms): 11 s on 4 vCPUs (AMD EPYC).", "VASP, PBEsol single point, 4 runs (18 atoms): from 91 s (5×5×5 k-mesh, light settings) to 3.1 min (5×5×5 k-mesh, spin-polarised, light settings) on 32 vCPUs, summing to 9.9 min.", "The learned potential PET-OMat, finite-difference Hessian to precondition DFT's relaxation (18 atoms): 14 s on 4 vCPUs (AMD EPYC).", "VASP, PBEsol relaxation (18 atoms, 4×4×4 k-mesh, 4 steps): 4.9 min on 32 vCPUs (AMD EPYC).", "VASP, PBEsol single point with band energies (18 atoms, 162 k-points, bands at 60 k-points): 11 min on 32 vCPUs (AMD EPYC).", "Together these used 14 vCPU-hours."]}}